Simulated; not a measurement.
{"reaction": "MoCl(OH)4 → Mo(OH)4 + Cl", "what": "Loss of Cl from chlorotetrahydroxomolybdenum as a radical, in the gas", "ligands": {"OH": "hydroxo"}, "about": "Each species is calculated as one uncharged molecule in vacuum, in its lowest form found, whatever its form in a real solid, liquid or vapour. Molecules are chosen to fill series, and some have never been made.", "series": ["Loss of X from Mo(OH)4X as a radical, in the gas", "Loss of Cl from MoClZ4 as a radical, in the gas", "Loss of Cl from MoClₙ(OH)₅₋ₙ as a radical, in the gas"], "method": {"program": "The DFT code, in Gaussian basis sets, with all electrons and scalar relativity (X2C).", "structures": "Shapes, conformers and spins were searched with the learned potential OrbMol-v2. The lowest few of each spin were then relaxed in PBE0-D3(BJ), which also gave the harmonic vibrations. That used x2c-TZVPPall on C and H, and the energies' basis on other atoms.", "energies": "Single points on those structures, each with a search for lower electronic states, in x2c-TZVPPall (quadruple zeta from K on) with added diffuse functions, and with no counterpoise correction. Open shells are unrestricted, and so is a singlet where that lowers it. Each species has the spin that is lowest in ωB97M-V, which is the main method. ωB97M(2) is a double hybrid. Its second-order term can fail badly for a partly filled d shell, above all in the first row.", "CCSD(T)": "On restricted Hartree–Fock orbitals, in x2c-TZVPPall, plus MP2's change on going to x2c-QZVPPall with added diffuse functions. Hf to Hg instead have cc-pwCVTZ-PP and cc-pwCVQZ-PP, with core potentials. The valence is correlated, with any shells just under it, and the rest is frozen. It isn't extrapolated to a complete basis.", "thermal_terms": "An ideal gas at 1 bar, of rigid rotors with PBE0-D3(BJ)'s unscaled harmonic vibrations. The entropy of modes under about 100 cm⁻¹ is damped by Grimme's formula. Only one conformer counts, so entropies and free energies of floppy molecules are rough. All the methods share these terms, and the spin–orbit shift.", "charges_and_bond_orders": "Intrinsic charges and spin populations come from the DFT code's own form of intrinsic atomic orbitals, and bond orders are Wiberg–Mayer indices in similar orbitals.", "spin_orbit_coupling": "Its shift is that of self-consistent two-component PBE0, in a triple-zeta basis with spin–orbit core potentials on heavy atoms. A light degenerate radical has its first-order lowering instead, and a free F, Cl or Br atom has its hydride's shift plus that lowering (an atom's from the DFT code's built-in PBE atom)."}, "check_against_measurements": "On 30 measured transition metals' bond enthalpies (nearly all to F, Cl or methyl, and none of them to Zr or Hf), ωB97M-V is off by a mean of 18 kJ/mol (4.8%), and passes the marks that were set beforehand. Its changes between like molecules are 23% off, and 47 of the 49 clear ones have the right sign. The other methods' mean errors are PBE0-D3(BJ) 3.7%, r²SCAN-D4 6.2%, ωB97M(2) 5.3%, CCSD(T) 3.8% on 25. CCSD(T)'s leaves out 1 case with a free Cu atom or opposed spins, withheld by a rule made after this check showed that such values can be far off.", "check_of_the_search": "Of 139 random reactions that were searched again, with 2.5 times the effort and other random starts, 0 of 263 species and 2 of 32 saddles came out over 4 kJ/mol lower. The largest fall in a barrier was 41 kJ/mol (13%). The reaction enthalpies moved by a mean of 0.1 kJ/mol (0.04%). That leaves out 1 whose repeat hadn't ended.", "products_less_reactants": {"enthalpy_at_298_K_kJ_per_mol": {"ωB97M-V": 311.6, "PBE0-D3(BJ)": 320.6, "r²SCAN-D4": 347.8, "ωB97M(2)": 326.6, "CCSD(T)": 315.1}, "agreement": "The 5 values agree on its sign. They span 36 kJ/mol, or 12% of ωB97M-V's.", "its_parts_kJ_per_mol": {"ωB97M-V electronic energy": 319.4, "spin–orbit shift": -3.7, "PBE0-D3(BJ) zero-point energy": -8.7, "heating to 298 K": 4.6}, "PBE0-D3(BJ)_entropy_at_298_K_J_per_mol_K": 154, "ωB97M-V_Gibbs_energy_at_1_bar_kJ_per_mol": {"298 K": 266, "500 K": 235, "700 K": 205}, "D3(BJ)_dispersion's_part_of_PBE0's_value_kJ_per_mol": 8.3}, "the_broken_bond_in_PBE0-D3(BJ)": {"ligand": "Cl", "distances_Å": {"Mo–Cl": 2.413}, "bond_order": 0.58, "relaxed_force_constant_N_per_m": 131, "ligand's_intrinsic_charge_e": -0.54, "ligand's_Bader_charge_e": -0.67, "electronic_energy_to_part_the_unrelaxed_fragments_kJ_per_mol": 390, "their_relaxation_afterwards_kJ_per_mol": {"the rest": -62, "the ligand": 0}}, "ceilings_on_the_rate": {"method": "A rough ceiling, as no path was searched: the equilibrium constant, times the rate at which the two products would rejoin if every collision of hard spheres 5 Å across did so, and at most kT/h. A barrier to rejoining, a change of spin or the need to line up makes the real rate lower, perhaps by powers of ten. It's the forward rate alone, in the high-pressure limit, so a small molecule at a reactor's pressure can be far slower, and a surface far faster. The rates aren't checked against measurements, and an error of 10 kJ/mol changes one 8-fold at 300 °C. The methods share their entropies, whose error can be tenfold too, and isn't in the spread.", "200 °C": {"log10_of_the_rate_per_s": {"ωB97M-V": -16.6, "PBE0-D3(BJ)": -17.6, "r²SCAN-D4": -20.6, "ωB97M(2)": -18.2, "CCSD(T)": -17.0}, "spread_across_methods_in_powers_of_ten": 4.0, "in_ωB97M-V": {"set_by": "the products' parting", "ΔH_kJ_per_mol": 312, "log10_of_the_prefactor_of_exp(−ΔH/RT)_per_s": 17.9}}, "300 °C": {"log10_of_the_rate_per_s": {"ωB97M-V": -10.6, "PBE0-D3(BJ)": -11.5, "r²SCAN-D4": -13.9, "ωB97M(2)": -12.0, "CCSD(T)": -11.0}, "spread_across_methods_in_powers_of_ten": 3.3, "in_ωB97M-V": {"set_by": "the products' parting", "ΔH_kJ_per_mol": 312, "log10_of_the_prefactor_of_exp(−ΔH/RT)_per_s": 17.8}}, "400 °C": {"log10_of_the_rate_per_s": {"ωB97M-V": -6.5, "PBE0-D3(BJ)": -7.2, "r²SCAN-D4": -9.3, "ωB97M(2)": -7.6, "CCSD(T)": -6.8}, "spread_across_methods_in_powers_of_ten": 2.8, "in_ωB97M-V": {"set_by": "the products' parting", "ΔH_kJ_per_mol": 312, "log10_of_the_prefactor_of_exp(−ΔH/RT)_per_s": 17.8}}}, "species": [{"species": "MoCl(OH)4", "name": "chlorotetrahydroxomolybdenum", "formula": "H4ClMoO4", "spin": "doublet", "⟨S²⟩_in_ωB97M-V": 0.754, "starts_relaxed": {"by the learned potential": 44, "by DFT, until clearly higher": 2}, "in_PBE0-D3(BJ)": {"bonds_to_the_centre": [{"ligand": "Cl", "count": 1, "distances_Å": {"Mo–Cl": 2.413}, "bond_order": 0.58, "relaxed_force_constant_N_per_m": 131, "ligand's_intrinsic_charge_e": -0.54}, {"ligand": "OH", "count": 2, "distances_Å": {"Mo–O": 1.852}, "bond_order": 0.99, "relaxed_force_constant_N_per_m": 387, "ligand's_intrinsic_charge_e": -0.3}, {"ligand": "OH", "count": 2, "distances_Å": {"Mo–O": 1.87}, "bond_order": 1.0, "relaxed_force_constant_N_per_m": 400, "ligand's_intrinsic_charge_e": -0.29}], "angles_degrees": {"Cl–Mo–O": [87, 88, 177], "O–Mo–O": [90, 94, 116, 127]}, "centre's_charge_e": {"intrinsic": 1.77, "Bader": 2.58}, "centre's_intrinsic_spin_population": 0.93, "dipole_moment_D": 0.23, "highest_filled_level_eV": -7.11, "orbital_gap_eV": 3.35, "zero_point_energy_kJ_per_mol": 147.7, "entropy_at_298_K_J_per_mol_K": 394, "strongest_harmonic_infrared_bands_[cm⁻¹,km/mol]": [[355, 201], [468, 190], [695, 482], [762, 252], [3838, 248]], "atoms_Å": "Mo 0.000 0.000 0.000; Cl 2.370 -0.071 0.452; O -0.179 -1.328 1.279; H 0.636 -1.750 1.571; O -1.838 0.140 -0.320; H -2.262 0.977 -0.100; O 0.437 -0.215 -1.787; H 1.349 -0.462 -1.974; O 0.009 1.759 0.639; H 0.886 2.045 0.922"}}, {"species": "Mo(OH)4", "name": "tetrahydroxomolybdenum", "formula": "H4MoO4", "spin": "triplet", "⟨S²⟩_in_ωB97M-V": 2.007, "spins_tried": ["singlet", "triplet"], "electronic_energies_of_other_low_spins_over_this_one_kJ_per_mol": {"broken-symmetry singlet (a mixture of spins, with ⟨S²⟩ = 0.78 in ωB97M-V)": {"ωB97M-V": 25.7, "PBE0-D3(BJ)": 29.6, "r²SCAN-D4": 30.9, "ωB97M(2)": 23.5}}, "starts_relaxed": {"by the learned potential": 66, "by DFT, until clearly higher": 5}, "in_PBE0-D3(BJ)": {"bonds_to_the_centre": [{"ligand": "OH", "count": 3, "distances_Å": {"Mo–O": 1.884}, "bond_order": 0.93, "relaxed_force_constant_N_per_m": 385, "ligand's_intrinsic_charge_e": -0.39}, {"ligand": "OH", "count": 1, "distances_Å": {"Mo–O": 1.933}, "bond_order": 0.9, "relaxed_force_constant_N_per_m": 335, "ligand's_intrinsic_charge_e": -0.43}], "angles_degrees": {"O–Mo–O": [92, 101, 102, 116, 119]}, "centre's_charge_e": {"intrinsic": 1.64, "Bader": 2.27}, "centre's_intrinsic_spin_population": 1.83, "dipole_moment_D": 2.31, "highest_filled_level_eV": -5.82, "orbital_gap_eV": 4.33, "zero_point_energy_kJ_per_mol": 139.0, "entropy_at_298_K_J_per_mol_K": 383, "strongest_harmonic_infrared_bands_[cm⁻¹,km/mol]": [[418, 139], [462, 123], [690, 419], [723, 254], [3845, 120]], "atoms_Å": "Mo 0.000 0.000 0.000; O -1.526 -0.583 0.938; H -1.947 0.066 1.511; O -0.145 0.397 -1.839; H -0.266 1.305 -2.131; O -0.130 1.767 0.773; H 0.524 2.413 0.497; O 1.704 -0.550 0.593; H 2.234 0.027 1.149"}}, {"species": "Cl", "name": "chlorine atom", "formula": "Cl", "smiles": "[Cl]", "spin": "doublet", "⟨S²⟩_in_ωB97M-V": 0.752}], "run_times": ["search over shapes, conformers and spins, with the learned potential OrbMol-v2, 2 runs (9 to 10 atoms): 95 to 105 s each on 4 vCPUs (AMD EPYC).", "PBE0-D3(BJ) relaxations and vibrations, in the DFT code, 3 runs (1 to 10 atoms): 5 to 1,041 s each on 4 vCPUs (AMD EPYC, Intel Xeon).", "single points in four functionals, with PBE0's charges and bond orders, in the DFT code, 4 runs (1 to 10 atoms): 7 to 142 s each on 4 vCPUs (AMD EPYC, Intel Xeon).", "PBE0 single points without and with spin–orbit coupling, in the DFT code, 3 runs (2 to 10 atoms): 3 to 56 s each on 4 vCPUs (AMD EPYC).", "CCSD(T) in a triple-zeta basis, and MP2 in a quadruple-zeta one, in the DFT code, 2 runs (9 to 10 atoms): 210 to 455 s each on 16 vCPUs (AMD EPYC).", "CCSD(T) in a triple-zeta basis, and MP2 in a quadruple-zeta one, in the DFT code (1 atoms): 4 s on 4 vCPUs (AMD EPYC).", "PBE0-D3(BJ) single points of the two unrelaxed fragments, in the DFT code (9 atoms): 9 s on 4 vCPUs (AMD EPYC)."]}